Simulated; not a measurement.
{"formula": "LaAcTh2Sb4", "space_group": "P2/m", "property": "orbital make-up of the electronic states", "method": {"name": "r²SCAN+rVV10, with Löwdin's projections of the states", "program": "our DFT code", "known_error": "In our tests on 61 crystals, our DFT code and VASP agreed within 0.05 eV on a centre and 1 point on a share nine times in ten, but another choice of orbitals often changes a share by 10 to 60% of itself, and typically moves a centre by 0.1 eV, or by 0.3 for an early metal's d and 0.7 for a metal's p."}, "notes": ["Our DFT code projects the states on free atoms' orbitals, made orthogonal by Löwdin's method, and our own script averages over energy, so counts and shares are approximate.", "A shell's centre is the mean energy of the middle 80% of its filled states, over all its element's atoms, and its marks are the means around their 10% and 90% points. Its count includes its share of the bonds, so a formally empty shell has one too.", "Energies are from the Fermi level, and states are counted down to −12 eV, or −17 for La 5d, Ac 6d, Th 6d, Sb 5s and Sb 5p. A shell may have gaps between its marks, so its centre is a mean and needn't be a level. Weight in a distant band can pull a mark far out, and the centre too.", "Densities of states are of both spins, and are converged to about 5%, except beside narrow peaks and in dips. Those at the Fermi level are averaged over about 0.1 eV, so beside a steep edge they take in its tail.", "The rest of the states lies in shells that aren't named, such as most elements' outer s, or in no orbital, as between the atoms. Most metals' empty p shells aren't projected on, so their neighbours' counts and shares take in part of that weight.", "The d shells of La, Ac and Th are wide enough to take in part of the neighbours' states, so their weight in the filled states and at the Fermi level can be too high.", "The f shell of La is empty in the free atom, so its count is mixed in from other states, and its weight in the filled states and at the Fermi level depends much on the projection.", "The f shell of Ac is empty in the free atom, so its count is mixed in from other states, and its weight in the filled states and at the Fermi level depends much on the projection.", "The f shell of Th is empty in the free atom, so its count is mixed in from other states, and its weight in the filled states and at the Fermi level depends much on the projection.", "These states are calculated without spin–orbit coupling, which would split Sb 5p, Th 5f and Th 6d."], "structure": {"cell": {"a": 7.933, "b": 4.58, "c": 7.978, "beta": 109.36}, "sites": [["La", "1a", 0, 0, 0], ["Ac", "1e", 0.5, 0.5, 0], ["Th", "1f", 0, 0.5, 0.5], ["Th", "1g", 0.5, 0, 0.5], ["Sb", "2m", 0.2416, 0, 0.7364], ["Sb", "2n", 0.2498, 0.5, 0.2605]], "relaxed_in": "r²SCAN+rVV10", "starting_structure": "a calculated one from the Alexandria database"}, "values": {"filled_shells": {"La 5d": {"electrons_per_atom": 2.0, "centre_eV": null, "lower_mark_eV": null, "upper_mark_eV": -0.5}, "La 4f": {"electrons_per_atom": 0.2, "centre_eV": -1.77, "lower_mark_eV": -4.4, "upper_mark_eV": -0.2}, "Ac 6d": {"electrons_per_atom": 2.2, "centre_eV": null, "lower_mark_eV": null, "upper_mark_eV": -0.7}, "Ac 5f": {"electrons_per_atom": 0.4, "centre_eV": -3.3, "lower_mark_eV": -9.3, "upper_mark_eV": -0.8}, "Th 6d": {"electrons_per_atom": 2.7, "centre_eV": null, "lower_mark_eV": null, "upper_mark_eV": -0.8}, "Th 5f": {"electrons_per_atom": 0.5, "centre_eV": -1.8, "lower_mark_eV": -4.4, "upper_mark_eV": -0.2}, "Sb 5s": {"electrons_per_atom": 1.5, "centre_eV": -9.41, "lower_mark_eV": -9.9, "upper_mark_eV": -8.7}, "Sb 5p": {"electrons_per_atom": 3.7, "centre_eV": -2.67, "lower_mark_eV": -3.9, "upper_mark_eV": -1.8}}, "states_at_the_fermi_level_per_eV_per_atom": 0.47, "mean_states_per_eV_per_atom_in_ranges_from_the_fermi_level": {"−1.5 to 0 eV": 0.2, "−0.3 to 0 eV": 0.42, "0 to 0.3 eV": 0.51, "0 to 1.5 eV": 1.46}, "shares_at_the_fermi_level_percent": {"Th 6d": 35, "La 5d": 16, "Th 5f": 16, "Ac 6d": 14, "Sb 5p": 9, "La 4f": 3, "Ac 5f": 2, "the rest": 4}, "states_at_the_fermi_level_per_eV_per_atom_of_its_element": {"La 5d": 0.59, "La 4f": 0.11, "Ac 6d": 0.54, "Ac 5f": 0.092, "Th 6d": 0.65, "Th 5f": 0.29, "Sb 5s": 0.004, "Sb 5p": 0.088}}, "ground_state": {"method": "r²SCAN+rVV10", "program": "our DFT code", "energy_above_hull_meV_per_atom": 3, "magnetic_order": "none"}, "notes_on_the_results": {"notes": ["Part of La 5d lies far down, among the s bands, which pull its lower mark down to −7.4 eV, and can pull its centre too, which comes out at −2.60 eV, so neither is given as a value.", "Part of Ac 6d lies far down, among the s bands, which pull its lower mark down to −8.8 eV, and can pull its centre too, which comes out at −3.00 eV, so neither is given as a value.", "Part of Th 6d lies far down, among the s bands, which pull its lower mark down to −7.8 eV, and can pull its centre too, which comes out at −2.92 eV, so neither is given as a value.", "Within 1.5 eV of the Fermi level the density of states, per eV and atom and averaged over about 0.1 eV, is highest (4.45) at the upper end of that range. Within 1.5 eV of the Fermi level it is lowest (0.034) at −1.10 eV."]}, "run_times": {"this_property": ["Our DFT code, r²SCAN+rVV10 single point with density of states (8 atoms, 200 k-points, 1,134-point k-mesh for the density of states): 70 s on 16 vCPUs (Intel Xeon)."]}}